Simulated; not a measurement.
{"series": "infrared bands: on Si(100)-(2×1), with one H on each dimer atom: SiMe₃L binds at Si–H and loses L as HL", "what_changes": "the ligand L", "about": "These values are gathered from the members' own records, and the series may have further members that aren't given here. A pair of members is compared in the methods that have both. The methods disagree on it if two put it in opposite orders, each by more than any stated margin, and it's otherwise too close to tell if one is within that margin. Signs are counted likewise. A percentage is null where the mean size is within the margin. Agreement between methods doesn't show that they're right.", "quantities": [{"quantity": "the harmonic wavenumber of the mean C–H stretch of CH₃ on M, after the step, in cm⁻¹", "methods_and_checks": ["Plane-wave PAW DFT on slabs in VASP 6.6.1, with each method's force constants at its own minimum, for the atoms around the named group alone. In the quantity's name, M stands for an added group's central atom, A for one of the face's own atoms other than C, N, O or a chalcogen, and Hal for a halogen. A mean is over r²SCAN+rVV10's modes of that motion, by our code's assignment, whatever their phase or intensity, so neither it nor a highest mode need be where a member's band peaks. The other methods' modes are matched to those. Anharmonicity, which these values lack, lowers a stretch of H by about 4%, or more if it's hydrogen-bonded. Against 31 measured bands of groups on semiconductors, r²SCAN+rVV10's wavenumbers (with anharmonicity for stretches of H, and otherwise harmonic) are a median 0.6% off, or 12 cm⁻¹, with 12 too high. 30 are within 6%, and the worst is 7% off. Of 23 differences of 20 cm⁻¹ or more between like bands, 23 have the right sign, and their median error is 30%. That passed our marks, which were a median of 2.5%, nine in ten within 6%, four signs in five, and differences to 50%."], "members": [{"member": "Cl", "note": "Here it's the mean C–H stretch of CH₃ on Si.", "r²SCAN+rVV10": 3070.0, "rev-vdW-DF2": 2983.0, "PBEsol": 3002.0}, {"member": "NMe₂", "note": "Here it's the mean C–H stretch of CH₃ on Si.", "r²SCAN+rVV10": 3069.0, "rev-vdW-DF2": 2983.0, "PBEsol": 3004.0}], "agreement": {"margin": 10.0, "all methods": {"on_each_member's_sign": {"agree": 2, "disagree": 0}, "on_each_pair's_order": {"agree": 0, "disagree": 0, "too_close_to_tell": 1}}, "rev-vdW-DF2 against r²SCAN+rVV10": {"on_each_member's_sign": {"agree": 2, "disagree": 0}, "on_each_pair's_order": {"agree": 0, "disagree": 0, "too_close_to_tell": 1}, "mean_difference": -86.5, "mean_absolute_difference_as_percent_of_the_mean_size": 2.8, "mean_absolute_difference_in_changes_between_members_as_percent_of_their_mean_size": null}, "PBEsol against r²SCAN+rVV10": {"on_each_member's_sign": {"agree": 2, "disagree": 0}, "on_each_pair's_order": {"agree": 0, "disagree": 0, "too_close_to_tell": 1}, "mean_difference": -66.5, "mean_absolute_difference_as_percent_of_the_mean_size": 2.2, "mean_absolute_difference_in_changes_between_members_as_percent_of_their_mean_size": null}}}, {"quantity": "the harmonic wavenumber of the mean umbrella of CH₃ on M, after the step, in cm⁻¹", "methods_and_checks": ["Plane-wave PAW DFT on slabs in VASP 6.6.1, with each method's force constants at its own minimum, for the atoms around the named group alone. In the quantity's name, M stands for an added group's central atom, A for one of the face's own atoms other than C, N, O or a chalcogen, and Hal for a halogen. A mean is over r²SCAN+rVV10's modes of that motion, by our code's assignment, whatever their phase or intensity, so neither it nor a highest mode need be where a member's band peaks. The other methods' modes are matched to those. Anharmonicity, which these values lack, lowers a stretch of H by about 4%, or more if it's hydrogen-bonded. Against 31 measured bands of groups on semiconductors, r²SCAN+rVV10's wavenumbers (with anharmonicity for stretches of H, and otherwise harmonic) are a median 0.6% off, or 12 cm⁻¹, with 12 too high. 30 are within 6%, and the worst is 7% off. Of 23 differences of 20 cm⁻¹ or more between like bands, 23 have the right sign, and their median error is 30%. That passed our marks, which were a median of 2.5%, nine in ten within 6%, four signs in five, and differences to 50%."], "members": [{"member": "Cl", "note": "Here it's the mean umbrella of CH₃ on Si.", "r²SCAN+rVV10": 1258.0, "rev-vdW-DF2": 1231.0, "PBEsol": 1202.0}, {"member": "NMe₂", "note": "Here it's the mean umbrella of CH₃ on Si.", "r²SCAN+rVV10": 1258.0, "rev-vdW-DF2": 1231.0, "PBEsol": 1203.0}], "agreement": {"margin": 10.0, "all methods": {"on_each_member's_sign": {"agree": 2, "disagree": 0}, "on_each_pair's_order": {"agree": 0, "disagree": 0, "too_close_to_tell": 1}}, "rev-vdW-DF2 against r²SCAN+rVV10": {"on_each_member's_sign": {"agree": 2, "disagree": 0}, "on_each_pair's_order": {"agree": 0, "disagree": 0, "too_close_to_tell": 1}, "mean_difference": -27.0, "mean_absolute_difference_as_percent_of_the_mean_size": 2.1, "mean_absolute_difference_in_changes_between_members_as_percent_of_their_mean_size": null}, "PBEsol against r²SCAN+rVV10": {"on_each_member's_sign": {"agree": 2, "disagree": 0}, "on_each_pair's_order": {"agree": 0, "disagree": 0, "too_close_to_tell": 1}, "mean_difference": -55.5, "mean_absolute_difference_as_percent_of_the_mean_size": 4.4, "mean_absolute_difference_in_changes_between_members_as_percent_of_their_mean_size": null}}}]}